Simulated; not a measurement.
{"formula": "Sr2PuO5", "space_group": "C2/c", "property": "band gap", "method": {"name": "HSE06, without phonons or spin–orbit coupling", "program": "dft", "known_error": "We have no test on such magnets, and in our tests on four magnetic dioxides of actinides HSE06 missed the measured gap by 0.3 eV on average."}, "notes": ["Whether the gap is direct is judged in the zone of the magnetic cell, which is twice as large as the crystal's primitive cell and folds its bands.", "Spin–orbit coupling, which is left out, splits a partly filled f shell, and may change this gap markedly.", "The remaining notes are on the crystal's structure and ground state.", "A partly filled 5f shell has several states in r²SCAN, and a calculation can end in one that is up to 0.1 eV per atom above the lowest, with another gap and another ranking of the magnetic orders.", "r²SCAN puts the filled 5f levels of plutonium too high and the empty ones too low, so the real gap may be much wider than r²SCAN's, as it was by 1.5 to 2 eV in our tests of three dioxides.", "r²SCAN can choose the wrong magnetic order, or give one to a crystal that really has none."], "caution": "The crystal's structure or ground state is in some doubt; see the notes after the results.", "values": {"band_gap_eV": 2.78, "gap_type": "direct", "least_direct_gap_eV": 2.78, "band_gap_with_spin_orbit_eV": null}, "structure": {"cell": {"a": 11.718, "b": 5.67, "c": 8.163, "beta": 109.46}, "sites": [["Sr", "8f", 0.1688, 0.461, 0.3334], ["Pu", "4a", 0, 0, 0], ["O", "4e", 0, 0.1477, 0.25], ["O", "8f", 0.1316, 0.2206, 0.0262], ["O", "8f", 0.1365, 0.2459, 0.6014]], "relaxed_in": "r²SCAN", "starting_structure": "a calculated one from the Alexandria database"}, "ground_state": {"method": "r²SCAN", "program": "dft", "energy_above_hull_meV_per_atom": 0, "band_gap_eV": 0.95, "band_gap_with_spin_orbit_eV": 0.84, "magnetic_order": "antiferromagnetic", "kind_of_order_is_decided_in_this_method": false}, "notes_on_the_results": {"notes": ["HSE06 with spin–orbit coupling isn't set up here for magnets. The change that the coupling makes in r²SCAN would leave a gap of 2.67 eV, but what it does to this partly filled shell there needn't hold in HSE06.", "The remaining notes are on the crystal's structure and ground state.", "The ground state's moments on plutonium are the spins alone, without the orbital moments that spin–orbit coupling brings. The real moments on plutonium, and their order, may be quite different, or they may vanish.", "The magnetic order is undecided, since the lowest states are too close to rank with confidence.", "The gap depends on the order: in r²SCAN and on the same k-points, another state, with a net moment of 2.0 μB per formula unit, has a gap that is 0.11 eV narrower.", "The ground state's band edges weren't searched for again with spin–orbit coupling, so its gap with that may be too wide."]}, "run_times": {"this_property": ["HSE06 single point with band energies, 2 runs (32 atoms, 18 k-points, bands at 6 k-points, spin-polarised): 17 to 18 min each on 32 vCPUs (Intel Xeon).", "PBEsol+U single point, 2 runs (32 atoms, 8 k-points, spin-polarised): 37 to 46 s each on 4 vCPUs (Intel Xeon).", "PBEsol+U search for the lowest filling of the orbitals (32 atoms, 8 k-points, spin-polarised, light settings): 6.6 min on 4 vCPUs (Intel Xeon).", "Together these used 19 vCPU-hours."]}}